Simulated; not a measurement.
{"formula": "C8H8CoN4O2S2", "space_group": "P2_1/c", "property": "orbital make-up of the electronic states", "method": {"name": "r²SCAN+rVV10, with Löwdin's projections of the states", "program": "our DFT code", "known_error": "In our tests on 61 crystals, our DFT code and VASP agreed within 0.05 eV on a centre and 1 point on a share nine times in ten, but another choice of orbitals often changes a share by 10 to 60% of itself, and typically moves a centre by 0.1 eV, or by 0.3 for an early metal's d and 0.7 for a metal's p."}, "notes": ["Our DFT code projects the states on free atoms' orbitals, made orthogonal by Löwdin's method, and our own script averages over energy, so counts and shares are approximate.", "A shell's centre is the mean energy of the middle 80% of its filled states, over all its element's atoms, and its marks are the means around their 10% and 90% points. Its count includes its share of the bonds, so a formally empty shell has one too.", "What a shell has below the lowest energy that is counted, as in the 2s bands of N, O and F, is left out, so its count can be short.", "Energies are from the valence-band top, and states are counted down to −12 eV. A shell may have gaps between its marks, so its centre is a mean and needn't be a level. Weight in a distant band can pull a mark far out, and the centre too.", "The shares of the highest filled and the lowest empty state are means over any states that are degenerate with them. Those within 0.3 eV can differ, since a flatter band nearby can outweigh that state.", "The rest of the states lies in shells that aren't named, such as most elements' outer s, or in no orbital, as between the atoms. Most metals' empty p shells aren't projected on, so their neighbours' counts and shares take in part of that weight.", "The remaining notes are on the crystal's structure and ground state.", "Without a U, the gap in r²SCAN+rVV10 of a compound with moments on an open d shell can be several times too narrow.", "r²SCAN+rVV10 can choose the wrong magnetic order, or give one to a crystal that really has none."], "values": {"filled_shells": {"Co 3d": {"electrons_per_atom": 7.3, "centre_eV": -2.13, "lower_mark_eV": -5.1, "upper_mark_eV": -0.2}, "C 2p": {"electrons_per_atom": 2.6, "centre_eV": -5.85, "lower_mark_eV": -9.7, "upper_mark_eV": -2.8}, "O 2p": {"electrons_per_atom": 4.6, "centre_eV": -4.22, "lower_mark_eV": -9.1, "upper_mark_eV": -1.5}, "N 2p": {"electrons_per_atom": 3.0, "centre_eV": -5.68, "lower_mark_eV": -9.4, "upper_mark_eV": -1.4}, "H 1s": {"electrons_per_atom": 0.6, "centre_eV": -6.27, "lower_mark_eV": -9.2, "upper_mark_eV": -4.4}, "S 3p": {"electrons_per_atom": 4.3, "centre_eV": -2.8, "lower_mark_eV": -6.7, "upper_mark_eV": -0.8}}, "shares_within_0.3_eV_of_the_valence_band_top_percent": {"Co 3d": 67, "S 3p": 19, "N 2p": 7, "C 2p": 3, "O 2p": 2, "the rest": 2}, "shares_within_0.3_eV_of_the_conduction_band_bottom_percent": {"Co 3d": 54, "N 2p": 17, "C 2p": 16, "O 2p": 8, "S 3p": 2, "H 1s": 1, "the rest": 2}, "shares_of_the_highest_filled_state_percent": {"Co 3d": 67, "S 3p": 23, "N 2p": 8, "C 2p": 2, "the rest": 1}, "shares_of_the_lowest_empty_state_percent": {"Co 3d": 54, "N 2p": 18, "C 2p": 17, "O 2p": 8, "H 1s": 1, "S 3p": 1, "the rest": 2}}, "structure": {"cell": {"a": 5.693, "b": 14.158, "c": 6.802, "beta": 96.58}, "sites": [["Co", "2a", 0, 0, 0], ["C", "4e", 0.2151, 0.1662, 0.4506], ["C", "4e", 0.366, 0.0813, 0.4741], ["C", "4e", 0.4094, 0.5821, 0.9277], ["C", "4e", 0.4809, 0.1091, 0.0147], ["O", "4e", 0.0665, 0.5066, 0.804], ["N", "4e", 0.2781, 0.5026, 0.8996], ["N", "4e", 0.2875, 0.0792, 0.9905], ["H", "4e", 0.05, 0.1527, 0.5128], ["H", "4e", 0.1694, 0.1834, 0.2946], ["H", "4e", 0.3068, 0.2257, 0.5257], ["H", "4e", 0.3288, 0.646, 0.865], ["S", "4e", 0.2509, 0.6507, 0.4529]], "relaxed_in": "r²SCAN+rVV10", "starting_structure": "a measured one from the Crystallography Open Database"}, "ground_state": {"method": "r²SCAN+rVV10", "program": "our DFT code", "energy_above_hull_meV_per_atom": 371, "magnetic_order": "antiferromagnetic"}, "run_times": {"this_property": ["Our DFT code, r²SCAN+rVV10 single point with density of states (100 atoms, 45 k-points, 160-point k-mesh for the density of states, spin-polarised): 28 min on 16 vCPUs (AMD EPYC)."]}}